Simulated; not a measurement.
{"formula": "Ni2Rh9Cu", "space_group": "P4/mmm", "property": "Bader charges", "method": {"name": "r²SCAN, with Bader's analysis of the density", "program": "our DFT code", "known_error": "In our tests on over 100 crystals, our DFT code's and VASP's mean charges of an element differed by 0.01 e in the median, and by about 0.3 e at most, in perchlorates, where our DFT code's match a calculation with all the electrons."}, "notes": ["A Bader charge is not an oxidation state: in a salt it's usually smaller, and in an alloy it also counts how the atoms share the space.", "Our own script averages the atoms' charges, and gives any maximum of the density on a bond between two like atoms of a non-metal or metalloid to those atoms.", "Electrons between the atoms, as in an electride, count as an atom's unless the density has a maximum there.", "The remaining notes are on the crystal's structure and ground state.", "r²SCAN can give a metal moments that are too large, or that the real one lacks, and can choose the wrong order."], "values": {"mean_charges_e": {"Ni": 0.29, "Rh": -0.09, "Cu": 0.25}, "mean_basin_volumes_Å3": {"Ni": 10.3, "Rh": 14.2, "Cu": 10.4}}, "structure": {"cell": {"a": 3.752, "c": 11.267}, "sites": [["Ni", "2g", 0, 0, 0.3321], ["Rh", "1c", 0.5, 0.5, 0], ["Rh", "2e", 0, 0.5, 0.5], ["Rh", "2h", 0.5, 0.5, 0.3346], ["Rh", "4i", 0, 0.5, 0.1692], ["Cu", "1a", 0, 0, 0]], "relaxed_in": "r²SCAN", "starting_structure": "a calculated one from the Alexandria database"}, "ground_state": {"method": "r²SCAN", "program": "our DFT code", "energy_above_hull_meV_per_atom": 43, "magnetic_order": "ferromagnetic"}, "run_times": {"this_property": ["Our DFT code, r²SCAN single point with Bader charges (12 atoms, 784 k-points, spin-polarised): 41 s on 16 vCPUs (Intel Xeon)."]}}